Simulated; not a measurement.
{"formula": "Sn4SbTe3", "space_group": "I4/mmm", "property": "electric field gradients and quadrupole couplings", "method": {"name": "r²SCAN+rVV10", "program": "dft", "known_error": "In our tests on 74 crystals, 83 quadrupole couplings of various elements lay typically 10% from the measured ones, and within 25% four times in five, though small ones can be far off."}, "notes": ["The gradients are for atoms at rest. Vzz is the tensor's principal value of largest size. A coupling is the size of eQVzz/h, for the isotope's tabulated quadrupole moment Q (Stone, IAEA, INDC(NDS)-0833, 2021). A site's number counts its element's sites in the structure's order.", "Spin–orbit coupling is left out, which can move the gradients at and beside Sn, Sb and Te. In our tests it moved some heavy elements' by next to nothing, and Bi's in Bi₂Se₃ by over half."], "values": {"sites": {"Sn1": {"Vzz_1e21_V_per_m2": -11.7, "asymmetry": 0.23}, "Sn2": {"Vzz_1e21_V_per_m2": -5.03, "asymmetry": 0.0}, "Sb": {"Vzz_1e21_V_per_m2": -8.23, "asymmetry": 0.0, "Vzz_axis": "along c (towards a neighbouring Sn)", "isotope": "121Sb", "quadrupole_coupling_size_MHz": 108, "highest_NQR_line_MHz": 32.4}, "Te1": {"Vzz_1e21_V_per_m2": -5.94, "asymmetry": 0.0}, "Te2": {"Vzz_1e21_V_per_m2": -2.37, "asymmetry": 0.0}}}, "structure": {"cell": {"a": 6.233, "c": 12.616}, "sites": [["Sn", "4c", 0, 0.5, 0], ["Sn", "4e", 0, 0, 0.2428], ["Sb", "2a", 0, 0, 0], ["Te", "2b", 0, 0, 0.5], ["Te", "4d", 0, 0.5, 0.25]], "relaxed_in": "r²SCAN+rVV10", "starting_structure": "a calculated one from the Alexandria database"}, "ground_state": {"method": "r²SCAN+rVV10", "program": "dft", "energy_above_hull_meV_per_atom": 22, "magnetic_order": "none"}, "notes_on_the_results": {"notes": ["By Löwdin's projections, Sb's p orbital along the axis of Vzz holds 1.18 electrons, and the two across it 1.12 each on average. These counts move charge from anions to cations, so they compare only between sites with like neighbours, and to about 0.03 electron. In our tests an imbalance of under 0.2 electron followed the gradient poorly.", "At Sn1, Sn2, Te1 and Te2, a coarser mesh of k-points may change the gradient by up to a quarter, or by 0.04 × 10²¹ V/m² where it is small."]}, "run_times": {"this_property": ["r²SCAN+rVV10 single point with electric field gradients, 2 runs (8 atoms): 17 s (800 k-points) and 18 s (1,600 k-points) on 16 vCPUs (AMD EPYC).", "r²SCAN+rVV10 single point (8 atoms, 392 k-points): 36 s on 4 vCPUs (AMD EPYC).", "Together these used 12 vCPU-minutes."]}}